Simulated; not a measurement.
{"formula": "TiRhIrCu", "space_group": "F-43m", "property": "relaxed structure and formation energy", "method": {"name": "r²SCAN", "program": "dft", "known_error": "On alloys and other crystals with few anions or none in our tests, it missed measured formation enthalpies by 0.05 eV per atom and volumes by 1.5% on average. Its competing phases and elements may have used any of our builds. Put on one zero, their energies agreed within 0.13 meV per atom in nine of ten, but about one magnetic run in fifty ended in another state."}, "notes": ["A learned potential took the relaxation's first steps, and DFT finished it. No distortion of lower symmetry was looked for, except any that an order of spins or orbitals brings, so the crystal may be unstable against one.", "The values with spin–orbit coupling rest on a further run, with no atom moved. All the others leave it out.", "The hull is built from a list of measured and predicted phases of these elements, in the same method. Most of those were relaxed by a learned potential and then loosely by DFT, which in a few left the potential's cell as it was.", "In our tests the cohesive energies of 22 transition metals missed by 0.4 eV per atom on average, and a compound carries its elements' errors in proportion.", "The states at the Fermi level are averaged over about 0.1 eV.", "The formation energy is relative to ω-Ti (lower in r²SCAN than its usual form), fcc Rh, fcc Ir and fcc Cu.", "Our list of phases has no other structure of this formula, so none was compared."], "caution": "Some of these results are doubtful; see the notes after them.", "structure": {"cell": {"a": 6.027}, "sites": [["Ti", "4a", 0, 0, 0], ["Rh", "4c", 0.25, 0.25, 0.25], ["Ir", "4d", 0.75, 0.75, 0.75], ["Cu", "4b", 0.5, 0.5, 0.5]], "relaxed_in": "r²SCAN", "before_relaxation": {"source": "a calculated one from the Alexandria database", "space_group": "F-43m", "cell": {"a": 6.082}, "sites": [["Ti", "4a", 0, 0, 0], ["Rh", "4c", 0.25, 0.25, 0.25], ["Ir", "4d", 0.75, 0.75, 0.75], ["Cu", "4b", 0.5, 0.5, 0.5]]}}, "values": {"formation_energy_eV_per_atom": -0.547, "energy_above_hull_meV_per_atom": 76, "cohesive_energy_eV_per_atom": 5.83, "band_gap_eV": 0.0, "states_at_fermi_level_per_eV_per_atom": 0.83, "unenhanced_sommerfeld_coefficient_mJ_per_K2_per_mol_of_atoms": 1.95, "density_g_per_cm3": 12.33, "volume_Å3_per_atom": 13.69, "magnetic_order": "none", "formation_energy_with_spin_orbit_eV_per_atom": -0.541, "band_gap_with_spin_orbit_eV": 0.0, "states_at_fermi_level_with_spin_orbit_per_eV_per_atom": 0.98, "dimensions_of_bonding": 3, "is_polar": false, "nearest_neighbours_Å": {"Rh–Cu": 2.61, "Ti–Ir": 2.61, "Ti–Rh": 2.61}, "neighbours": {"Ti": "4 Rh at 2.61 Å, 4 Ir at 2.61 Å and 6 Cu at 3.01 Å", "Rh": "4 Cu at 2.61 Å, 4 Ti at 2.61 Å and 6 Ir at 3.01 Å", "Ir": "4 Ti at 2.61 Å, 4 Cu at 2.61 Å and 6 Rh at 3.01 Å", "Cu": "4 Rh at 2.61 Å, 4 Ir at 2.61 Å and 6 Ti at 3.01 Å"}, "lowest_mixture_of_other_formulas": [{"formula": "Ti2Rh3Cu", "space_group": "P-3m1", "share_of_atoms": 0.5, "formation_energy_eV_per_atom": -0.725, "structure_is_from": "Alexandria"}, {"formula": "TiIr3", "space_group": "Pm-3m", "share_of_atoms": 0.333, "formation_energy_eV_per_atom": -0.782, "structure_is_from": "the Materials Project"}, {"formula": "Cu", "share_of_atoms": 0.167}], "energy_above_that_mixture_meV_per_atom": 76}, "notes_on_the_results": {"notes": ["No lower state came from starting with parallel or opposed spins.", "Spin–orbit coupling's change in the states at the Fermi level is so large that it may come from a sharp peak in the density of states, and is then unreliable."]}, "run_times": {"relaxation_and_ground_state": ["The learned potential PET-MAD, first guess at the structure, which DFT may not use (4 atoms): 12 s on 4 vCPUs (AMD EPYC).", "r²SCAN single point, 7 runs: from 5 s (4 atoms, 8×8×8 k-mesh, light settings) to 33 s (8 atoms, 256 k-points, spin-polarised, light settings) on 4 vCPUs (Intel Xeon), summing to 79 s.", "r²SCAN relaxation, 2 runs (4 atoms, 4 steps): 15 s (9×9×9 k-mesh) and 20 s (16×16×16 k-mesh) on 4 vCPUs (Intel Xeon).", "r²SCAN single point with band energies (4 atoms, 9×9×9 k-mesh, bands at 145 k-points): 19 s on 4 vCPUs (Intel Xeon).", "r²SCAN single point with density of states (4 atoms, 14×14×14 k-mesh): 13 s on 4 vCPUs (Intel Xeon).", "r²SCAN+SOC single point with density of states (4 atoms, 14×14×14 k-mesh): 16 s on 16 vCPUs (Intel Xeon).", "Together these used 15 vCPU-minutes."]}}